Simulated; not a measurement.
{"formula": "SrRuO4", "space_group": "I4_1/amd", "property": "effective masses", "method": {"name": "r²SCAN without spin–orbit coupling or phonons, as the bare bands' conductivity masses, averaged over each edge's carriers at 300 K", "program": "The DFT code and BoltzTraP2 26.3.1", "known_error": "We have no test on magnets or on bands as narrow as its electrons' and holes', whose masses depend strongly on the functional, and whose real carriers often hop as small polarons."}, "notes": ["A carrier's mass is the harmonic mean over directions.", "The distance to the next band is the least at one k-point, among the states within 0.1 eV of the edge.", "The moments are held in their order, which a real crystal may have lost at 300 K. Another order, even of nearly the same energy, can halve or double a heavy mass.", "Coordinates of k are in the reciprocal axes of the conventional cell.", "The remaining notes are on the crystal's structure and ground state.", "r²SCAN can choose the wrong magnetic order, or give one to a crystal that really has none."], "caution": "Some of these results are doubtful; see the notes after them.", "values": {"electron_mass_mₑ": 9.0, "electron_masses_by_direction_mₑ": {"in the ab plane": 10, "along c": 7.4}, "electron_density_of_states_mass_mₑ": 9.5, "effective_density_of_conduction_states_at_300_K_per_cm3": 7.3e+20, "conduction_bottom_at": "Γ", "distance_to_the_next_conduction_band_of_its_spin_eV": 0.02, "hole_mass_mₑ": 7.1, "hole_masses_by_direction_mₑ": {"in the ab plane": 17, "along c": 3.2}, "hole_density_of_states_mass_mₑ": 13, "effective_density_of_valence_states_at_300_K_per_cm3": 1.2e+21, "valence_top_at": "zone-boundary point k = (0.5, 0.5, 0.5)", "distance_to_the_next_valence_band_of_its_spin_eV": 0.0}, "structure": {"origin_choice": 2, "cell": {"a": 7.677, "c": 6.76}, "sites": [["Sr", "4a", 0, 0.75, 0.125], ["Ru", "4b", 0, 0.25, 0.375], ["O", "16h", 0, 0.0707, 0.2106]], "relaxed_in": "r²SCAN", "starting_structure": "a calculated one from the Alexandria database"}, "ground_state": {"method": "r²SCAN", "program": "dft", "energy_above_hull_meV_per_atom": 28, "magnetic_order": "antiferromagnetic"}, "notes_on_the_results": {"notes": ["The gap of these bands, 1.22 eV, is well under HSE06's, 2.49, so their edges may be other states than the real ones, or have other shapes.", "The remaining notes are on the crystal's structure and ground state.", "The crystal lies 28 meV per atom above another structure of this formula, one from our own calculations in space group I4_1/a.", "Without a U, the gap in r²SCAN of a compound with moments on an open d shell can be several times too narrow.", "The ground state leaves out spin–orbit coupling, which is strong on Ru, and can change or remove the moments, and with them the order and any gap."]}, "run_times": {"this_property": ["r²SCAN single point with band energies, 5 runs (12 atoms, 192 k-points, spin-polarised): from 11 s (bands at 36 k-points) to 49 s (bands at 320 k-points) on 16 vCPUs (AMD EPYC), summing to 2.2 min.", "BoltzTraP2, band interpolation and Boltzmann transport (12 atoms, 10 bands, 246 irreducible k-points): 6 s on 4 vCPUs (Intel Xeon).", "Together these used 36 vCPU-minutes."]}}